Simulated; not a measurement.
{"formula": "LaNi2As2", "space_group": "P4/nmm", "property": "electric field gradients and quadrupole couplings", "method": {"name": "r²SCAN", "program": "our DFT code", "known_error": "In our tests on 74 crystals, 83 quadrupole couplings of various elements lay typically 10% from the measured ones, and within 25% four times in five, though small ones can be far off."}, "notes": ["The gradients are for atoms at rest. Vzz is the tensor's principal value of largest size. A coupling is the size of eQVzz/h, for the isotope's tabulated quadrupole moment Q (Stone, IAEA, INDC(NDS)-0833, 2021). A site's number counts its element's sites in the structure's order.", "The remaining notes are on the crystal's structure and ground state.", "A real form can lie above another if it is made at high pressure or temperature. DFT can also misrank two forms, as r²SCAN puts rutile above anatase, and hcp Co above bcc."], "caution": "Some of these results are doubtful; see the notes after them.", "values": {"sites": {"La": {"Vzz_1e21_V_per_m2": 0.09, "asymmetry": 0.0, "isotope": "139La", "quadrupole_coupling_size_MHz": 0.431, "highest_NQR_line_MHz": 0.092}, "Ni1": {"Vzz_1e21_V_per_m2": 0.76, "asymmetry": 0.0, "isotope": "61Ni", "quadrupole_coupling_size_MHz": 2.98, "highest_NQR_line_MHz": 1.49}, "Ni2": {"Vzz_1e21_V_per_m2": -0.84, "asymmetry": 0.0, "isotope": "61Ni", "quadrupole_coupling_size_MHz": 3.3, "highest_NQR_line_MHz": 1.65}, "As1": {"Vzz_1e21_V_per_m2": -12.0, "asymmetry": 0.0, "Vzz_axis": "along c", "isotope": "75As", "quadrupole_coupling_size_MHz": 90.4, "highest_NQR_line_MHz": 45.2}, "As2": {"Vzz_1e21_V_per_m2": 2.03, "asymmetry": 0.0, "Vzz_axis": "along c (towards a neighbouring Ni)", "isotope": "75As", "quadrupole_coupling_size_MHz": 15.3, "highest_NQR_line_MHz": 7.65}}}, "structure": {"origin_choice": 2, "cell": {"a": 4.249, "c": 9.429}, "sites": [["La", "2c", 0.25, 0.25, 0.2468], ["Ni", "2a", 0.75, 0.25, 0], ["Ni", "2c", 0.25, 0.25, 0.6148], ["As", "2b", 0.75, 0.25, 0.5], ["As", "2c", 0.25, 0.25, 0.8722]], "relaxed_in": "r²SCAN", "starting_structure": "a calculated one from the Materials Project"}, "ground_state": {"method": "r²SCAN", "program": "our DFT code", "energy_above_hull_meV_per_atom": 10, "magnetic_order": "none"}, "notes_on_the_results": {"notes": ["By Löwdin's projections, As1's p orbital along the axis of Vzz holds 1.33 electrons, and the two across it 1.15 each on average; As2's p orbital along the axis of Vzz holds 1.29 electrons, and the two across it 1.30 each on average. These counts move charge from anions to cations, so they compare only between sites with like neighbours, and to about 0.03 electron. In our tests an imbalance of under 0.2 electron followed the gradient poorly.", "The gradient at Ni1 and Ni2 is less sure than the known error says. In our repeats of gradients over 0.3 × 10²¹ V/m² that passed our other checks, our DFT code's and VASP's sizes differed by over a quarter at 17 of 48 sites of Ni and 12 of 44 of Ir, against 4% of all others.", "At La, Ni1 and Ni2, a coarser mesh of k-points may change the gradient by up to a quarter, or by 0.04 × 10²¹ V/m² where it is small.", "The remaining notes are on the crystal's structure and ground state.", "The crystal lies 10 meV per atom above another structure of this formula, one from our own calculations in space group Pnma."]}, "run_times": {"this_property": ["Our DFT code, r²SCAN single point with electric field gradients, 2 runs (10 atoms): 15 s (1,152 k-points) and 20 s (2,352 k-points) on 16 vCPUs (AMD EPYC).", "Our DFT code, r²SCAN single point (10 atoms, 512 k-points): 29 s on 4 vCPUs (AMD EPYC).", "Together these used 11 vCPU-minutes."]}}